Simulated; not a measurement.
{"formula": "Sr(NH2)2", "space_group": "P2_1/c", "property": "spin–orbit splittings at the band edges", "method": {"name": "r²SCAN with spin–orbit coupling", "program": "dft", "known_error": "In our tests on 11 semiconductors with no atom heavier than tellurium, r²SCAN's split-off energies were typically 5% under the measured ones (in Carrier and Wei, arXiv:cond-mat/0403409), while its gaps are usually too narrow, and its spin splittings have had only one test against measurement (Sakano et al., arXiv:1205.3005)."}, "notes": ["The bands, and so the gap, were made self-consistent with spin–orbit coupling, with no atom moved.", "The crystal has an inversion, which with time reversal keeps every level twofold, so no band's spins are split.", "Coordinates of k are in the reciprocal axes of the conventional cell.", "The remaining notes are on the crystal's structure and ground state.", "The gap in r²SCAN is typically 20 to 30% too narrow, by our tests."], "values": {"r²SCAN_gap_without_the_coupling_eV": 2.81, "r²SCAN_gap_with_the_coupling_eV": 2.81, "valence_top_at": "zone-boundary point k = (0.5, 0, −0.5)", "conduction_bottom_at": "Γ", "valence_spin_splitting_meV": 0, "valence_spin_splitting_coefficient_α_eV_Å": 0, "conduction_spin_splitting_meV": 0, "conduction_spin_splitting_coefficient_α_eV_Å": 0}, "structure": {"cell": {"a": 6.734, "b": 7.682, "c": 6.644, "beta": 109.59}, "sites": [["Sr", "4e", 0.2498, 0.1218, 0.0013], ["N", "4e", 0.0077, 0.646, 0.2798], ["N", "4e", 0.4738, 0.1137, 0.7482], ["H", "4e", 0.0417, 0.5998, 0.1508], ["H", "4e", 0.1232, 0.737, 0.342], ["H", "4e", 0.3971, 0.6771, 0.7642], ["H", "4e", 0.4324, 0.0309, 0.6201]], "relaxed_in": "r²SCAN", "starting_structure": "a calculated one from the Materials Project"}, "ground_state": {"method": "r²SCAN", "program": "dft", "energy_above_hull_meV_per_atom": 0, "magnetic_order": "none"}, "notes_on_the_results": {"notes": ["Without the coupling, neither edge is a threefold level that lies clear of the other bands, so no split-off energy is given."]}, "run_times": {"this_property": ["r²SCAN+SOC single point with band energies (28 atoms, 36 k-points, with a search for the band edges over many further k-points): 16 s on 16 vCPUs (AMD EPYC)."]}}